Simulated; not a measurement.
{"formula": "Sr7Mn4O13", "space_group": "P2_1/c", "property": "Bader charges", "method": {"name": "r²SCAN+U (U = 1.7 eV on Mn), with Bader's analysis of the density", "program": "our DFT code", "known_error": "In our tests on over 100 crystals, our DFT code's and VASP's mean charges of an element differed by 0.01 e in the median, and by about 0.3 e at most, in perchlorates, where our DFT code's match a calculation with all the electrons."}, "notes": ["Sites are numbered by element in the order of the structure's list, and are given only where an element's atoms differ by 0.05 e or more.", "A Bader charge is not an oxidation state: in a salt it's usually smaller, and in an alloy it also counts how the atoms share the space.", "Our own script averages the atoms' charges, and gives any maximum of the density on a bond between two like atoms of a non-metal or metalloid to those atoms.", "The remaining notes are on the crystal's structure and ground state.", "In our tests on oxides, the gap in r²SCAN with a U missed measured ones by 0.5 eV on average, and was about as often too wide as too narrow.", "r²SCAN+U can choose the wrong magnetic order, or give one to a crystal that really has none."], "values": {"mean_charges_e": {"Sr": 1.59, "Mn": 1.63, "O": -1.36}, "charges_of_unlike_sites_e": {"Sr1": 1.6, "Sr2": 1.59, "Sr3": 1.61, "Sr4": 1.56, "O1": -1.32, "O2": -1.36, "O3": -1.36, "O4": -1.34, "O5": -1.38, "O6": -1.36, "O7": -1.38}, "mean_basin_volumes_Å3": {"Sr": 16.5, "Mn": 9.5, "O": 14.2}}, "structure": {"cell": {"a": 6.864, "b": 9.801, "c": 10.085, "beta": 94.28}, "sites": [["Sr", "2a", 0, 0, 0], ["Sr", "4e", 0.1634, 0.1407, 0.3017], ["Sr", "4e", 0.336, 0.011, 0.6616], ["Sr", "4e", 0.4938, 0.1782, 0.0372], ["Mn", "4e", 0.0747, 0.6649, 0.9236], ["Mn", "4e", 0.2688, 0.6768, 0.7203], ["O", "2c", 0, 0, 0.5], ["O", "4e", 0.0046, 0.6064, 0.7275], ["O", "4e", 0.1608, 0.2461, 0.544], ["O", "4e", 0.1727, 0.6733, 0.3331], ["O", "4e", 0.3386, 0.5904, 0.9157], ["O", "4e", 0.3453, 0.5281, 0.6222], ["O", "4e", 0.4974, 0.2284, 0.2993]], "relaxed_in": "r²SCAN+U (U = 1.7 eV on Mn)", "starting_structure": "a calculated one from the Materials Project"}, "ground_state": {"method": "r²SCAN+U", "program": "our DFT code", "energy_above_hull_meV_per_atom": 25, "magnetic_order": "antiferromagnetic"}, "run_times": {"this_property": ["Our DFT code, r²SCAN+U single point with Bader charges (48 atoms, 60 k-points, spin-polarised): 4.6 min on 16 vCPUs (AMD EPYC)."]}}